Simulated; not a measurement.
{"formula": "LaCuAs2", "space_group": "I4/mmm", "property": "Bader charges", "method": {"name": "r²SCAN, with Bader's analysis of the density", "program": "our DFT code", "known_error": "In our tests on over 100 crystals, our DFT code's and VASP's mean charges of an element differed by 0.01 e in the median, and by about 0.3 e at most, in perchlorates, where our DFT code's match a calculation with all the electrons."}, "notes": ["Sites are numbered by element in the order of the structure's list, and are given only where an element's atoms differ by 0.05 e or more.", "A Bader charge is not an oxidation state: in a salt it's usually smaller, and in an alloy it also counts how the atoms share the space.", "Our own script averages the atoms' charges, and gives any maximum of the density on a bond between two like atoms of a non-metal or metalloid to those atoms.", "Electrons between the atoms, as in an electride, count as an atom's unless the density has a maximum there."], "values": {"mean_charges_e": {"La": 1.6, "Cu": 0.13, "As": -0.86}, "charges_of_unlike_sites_e": {"As1": -0.64, "As2": -1.09}, "mean_basin_volumes_Å3": {"La": 21.3, "Cu": 13.2, "As": 24.4}}, "structure": {"cell": {"a": 4.015, "c": 20.692}, "sites": [["La", "4e", 0, 0, 0.1185], ["Cu", "4d", 0, 0.5, 0.25], ["As", "4c", 0, 0.5, 0], ["As", "4e", 0, 0, 0.321]], "relaxed_in": "r²SCAN", "starting_structure": "a calculated one from the Alexandria database"}, "ground_state": {"method": "r²SCAN", "program": "our DFT code", "energy_above_hull_meV_per_atom": 7, "magnetic_order": "none"}, "notes_on_the_results": {"notes": ["The remaining notes are on the crystal's structure and ground state.", "The crystal lies 7 meV per atom above another structure of this formula, one built by analogy in space group Fmm2."]}, "run_times": {"this_property": ["Our DFT code, r²SCAN single point with Bader charges (8 atoms, 576 k-points): 41 s on 4 vCPUs (Intel Xeon)."]}}